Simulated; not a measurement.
{"formula": "Ni3ZnB2", "space_group": "C2/m", "property": "surface energy and work function", "of": {"face": "(2 0 -1)", "termination": "B, with Ni at 0.45 Å beneath it as cut"}, "method": {"name": "r²SCAN on a slab", "program": "dft", "known_error": "In our r²SCAN tests, work functions were 0.2 eV too low on average and up to 0.7 (37 faces of 16 crystals), and five elements' mean surface energies within 21% of measurement; compounds' are untested."}, "notes": ["The slab has no spin, so any moment that Ni would take up at the face is left out.", "The surface stress is rough: in our test on one face of a metal, it went from 0.8 to 1.9 N/m with the mesh and the thickness.", "The cut breaks 24.0 Ni–B (2.03 to 2.16 Å), 20.0 Ni–Ni (2.60 to 2.61 Å), 8.0 Ni–Zn (2.54 Å), 8.0 Zn–Zn (2.64 Å) and 4.0 B–B (1.85 Å) bonds per nm², for the two new faces together.", "The slab is bare and stoichiometric. A learned potential (PET-OMat) chose its cut and starting positions, from which r²SCAN relaxed it. A reconstruction may have been missed, and no other thickness was tried."], "caution": "The crystal's structure or ground state is in some doubt; see the notes after the results.", "values": {"surface_energy_J_per_m2": 2.32, "work_function_eV": 4.94, "tensile_surface_stress_averaged_over_directions_N_per_m": 2.7, "outer_atoms_move_out_from_slab_middle_A": {"B": -0.17}}, "structure": {"cell": {"a": 9.426, "b": 2.854, "c": 8.358, "beta": 101.36}, "sites": [["Ni", "4i", 0.0054, 0, 0.2105], ["Ni", "4i", 0.1383, 0, 0.502], ["Ni", "4i", 0.282, 0, 0.2482], ["Zn", "4i", 0.3617, 0, 0.9753], ["B", "4i", 0.3434, 0, 0.6852], ["B", "4i", 0.4847, 0, 0.3872]], "relaxed_in": "r²SCAN", "starting_structure": "a measured one from the Crystallography Open Database", "slab": {"atoms": 36, "thickness_A": 13.2, "surface_cell": {"a": 2.85, "b": 8.87, "gamma": 80.7}}}, "ground_state": {"method": "r²SCAN", "program": "dft", "energy_above_hull_meV_per_atom": 0, "magnetic_order": "none"}, "notes_on_the_results": {"notes": ["The remaining notes are on the crystal's structure and ground state.", "Learned potentials relaxed some other structures of this formula and put them higher, and DFT didn't calculate them, so one may still be lower."]}, "run_times": {"this_property": ["The learned potential PET-OMat, first guess at the structure, which DFT may not use (12 atoms): 11 s on 4 vCPUs (Intel Xeon).", "The learned potential PET-OMat, screening and relaxations of candidate slabs, 3 runs (at most 112 atoms): from 74 s (1 face) to 6.2 min (15 faces) on 16 vCPUs (AMD EPYC), summing to 9.6 min.", "r²SCAN relaxation in a fixed cell (24 atoms, 104 k-points, cell with vacuum, 5 steps): 85 s on 4 vCPUs (Intel Xeon 6975P-C).", "r²SCAN relaxation in a fixed cell, 2 runs (36 atoms, 65 k-points, cell with vacuum, 5 steps): 46 to 52 s each on 16 vCPUs.", "r²SCAN single point, 2 runs: 1.8 min (12 atoms, 1,672 k-points) and 3.1 min (24 atoms, 209 k-points, cell with vacuum) on 4 vCPUs (Intel Xeon).", "r²SCAN single point, 4 runs: from 21 s (12 atoms, 1,995 k-points) to 60 s (36 atoms, 133 k-points, cell with vacuum) on 16 vCPUs, summing to 2.8 min.", "Together these used 4.2 vCPU-hours.", "These runs were for 3 cuts of its faces together."]}}